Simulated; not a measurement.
{"material": "amorphous SiO₂/largely crystalline HfO₂ with an oxide layer of 50% Ca and 50% Y", "family": "dipole layers between amorphous silica and largely crystalline hafnia", "design": {"dopant": "Ca", "codopant": "Y", "share": 50}, "added_cations_1e14_per_cm2": {"Ca": 3.63, "Y": 3.63}, "method": "Learned potentials made this structure. NEP89 quenched the two films, and PET-MAD relaxed them, and then, with every mass set to 25 u, melted the middle of the stack at 5000 K, held it at 3200 K for 4.5 ps, cooled it to 1400 K in 9 ps and then to 100 K, and relaxed it. r²SCAN at 500 eV (PAW, Γ point, dipole correction) then relaxed it for up to 12 steps, towards 0.12 eV/Å. Atoms tagged 0 stayed where the potentials put them, and those tagged 2 moved as one body. The undoped stacks' and crystalline oxides' values were calculated beforehand in the DFT code, with the same PAW files. A threshold shift is the vacuum step of a blank, which is the same stack with a layer of HfO₂, less this stack's.", "check_against_measurements": "This method missed its check: for six elements, differences between mean shifts were 0.32 V off, where 0.25 was allowed and predicting no change gives 0.44. That supports a large change's direction, and not its size. The other quantities are unchecked. No measured shift was compared for Ca. Measured with Y alone, in other stacks: −0.14 V for 0.1 nm of its oxide, and −0.22 V for 0.7 nm (Zheng et al., IEEE Transactions on Electron Devices, 2022).", "limits": "There is no silicon channel, gate metal or fixed charge, and the layer was put at the interface by hand. The potentials have no explicit long-range electrostatics. PET-MAD's energies favour large dipoles more than r²SCAN's do, so it probably exaggerates differences between layers. The slab's free faces can set its gap. The melt's height is fixed by an assumed volume for each oxide, which the added thickness mostly repeats.", "note": "This is one small glass. Its step scatters from glass to glass by 0.6 to 1.2 V, depending on the layer, so only the mean of many is a prediction. A state's shares are as the DFT code divides it among the atoms, and another division would give other shares.", "zero_of_the_shifts": "The blank only adds HfO₂ to HfO₂, which should shift nothing, yet its vacuum step lies 0.26 ± 0.05 V from that of the stack with no layer, for an unknown cause. So the zero of these shifts is unsure by about that much, and those from the blank were mostly more negative than the measured ones.", "threshold_shift_of_all_cells_V": {"mean": -0.735, "standard_error": 0.08, "cells": 128, "mean_from_the_stack_with_no_layer": -0.47}, "r2SCAN": {"vacuum_step_hafnia_less_silica_eV": -0.774, "slab_gap_eV": 4.377, "highest_filled_state_shares": {"O": 0.94, "Si": 0.0, "Hf": 0.04, "Y": 0.02, "Ca": 0.01}, "lowest_empty_state_shares": {"O": 0.4, "Si": 0.0, "Hf": 0.6, "Y": 0.0, "Ca": 0.0}, "threshold_shift_V": -0.844, "largest_force_left_eV_per_angstrom": 0.302, "dopants": {"Ca": {"effective_coordination_number": 5.18, "oxygen_bond_angstrom": 2.378, "share_of_its_oxygens_on_Si": 0.56, "share_of_its_oxygens_on_Hf": 0.56}, "Y": {"effective_coordination_number": 4.96, "oxygen_bond_angstrom": 2.238, "share_of_its_oxygens_on_Si": 0.39, "share_of_its_oxygens_on_Hf": 0.61}}, "Si_O_Si_bridges": 42, "oxygens_on_one_Si": 13, "O_O_bonds": 0}, "structure_from_the_learned_potentials": {"cell_angstrom": [10.5, 10.5, 29.0], "elements": "O O O O O O Si Si O Si Si O Si Si O O O Si O O O O O Si O Si O O O O O O Si O O Si Si Si O Si O O O O Si O O O Si O O Si Si Si O Si O O O Si O Si O O O Si O O O Si O O O Hf O Hf O O Hf O O O O O Hf Hf O O O O O O Hf O Hf O O O O Hf O O O O O O Hf Hf Hf Hf O O Hf O O O Hf Hf O O O Hf O O O Hf Hf Hf O Hf O O O Hf Hf O O Hf O O O O O Hf O Y O O O Y O Ca O Y O Y O O Ca Ca Ca O", "tags": "010010110101110000001111100001100101110110010101000011100010001111111111211221122212122212112112111122211112121122222122212122222121121112112111111111111111111111", "positions_angstrom": [[6.141, 8.973, 7.425], [10.359, 3.683, 12.442], [9.391, 1.949, 9.184], [10.166, 5.298, 6.378], [0.888, 7.928, 10.113], [6.963, 2.756, 8.537], [8.351, 3.212, 9.324], [3.268, 9.943, 14.412], [1.742, 6.793, 5.606], [4.915, 8.731, 10.416], [8.683, 5.002, 6.985], [8.85, 0.417, 11.222], [8.735, 3.541, 12.425], [6.854, 5.768, 13.922], [5.403, 3.307, 6.579], [3.148, 7.397, 7.783], [1.824, 9.548, 8.108], [3.17, 6.574, 6.379], [3.683, 3.306, 8.557], [4.172, 9.455, 9.174], [6.525, 8.539, 10.694], [8.441, 2.126, 13.157], [8.887, 7.466, 11.053], [3.394, 3.281, 10.173], [4.404, 7.147, 10.473], [0.199, 6.823, 6.129], [8.494, 9.266, 6.701], [4.538, 7.1, 5.65], [6.724, 8.22, 5.129], [3.738, 1.839, 10.856], [2.226, 5.042, 12.621], [7.877, 6.436, 6.763], [0.592, 8.653, 8.695], [1.839, 3.589, 10.514], [10.077, 9.801, 9.178], [9.042, 0.416, 9.644], [0.004, 7.232, 11.307], [5.183, 10.416, 16.791], [7.638, 0.006, 8.939], [7.329, 7.254, 11.317], [5.314, 5.264, 13.963], [3.407, 5.007, 6.63], [8.854, 4.558, 8.558], [0.247, 5.671, 10.977], [5.357, 8.448, 6.068], [7.984, 4.729, 13.28], [4.016, 9.436, 6.41], [6.636, 10.03, 15.842], [8.147, 7.855, 5.919], [7.968, 3.675, 6.299], [6.979, 1.038, 6.591], [7.304, 10.127, 7.412], [4.156, 0.842, 12.069], [5.18, 5.72, 10.053], [5.379, 1.371, 12.943], [4.506, 4.257, 7.546], [0.11, 7.644, 7.531], [5.345, 5.358, 8.459], [7.398, 6.182, 15.406], [3.329, 9.028, 7.858], [9.567, 7.525, 5.151], [6.842, 2.643, 6.927], [8.157, 3.52, 10.9], [0.142, 0.518, 13.272], [1.889, 9.764, 15.241], [9.125, 0.678, 12.802], [4.383, 4.485, 10.741], [4.313, 0.333, 15.38], [6.687, 5.93, 10.62], [1.082, 4.476, 11.677], [0.36, 7.704, 12.81], [2.974, 0.425, 13.132], [10.361, 3.57, 23.869], [3.132, 9.208, 18.427], [0.018, 4.014, 16.386], [10.359, 10.261, 22.344], [5.109, 9.142, 22.056], [6.891, 5.277, 20.272], [5.339, 6.683, 19.778], [5.109, 6.42, 21.857], [5.11, 3.891, 22.047], [6.857, 3.571, 23.866], [3.271, 2.409, 19.903], [8.609, 9.146, 22.051], [5.049, 1.191, 19.584], [6.859, 5.009, 22.337], [10.362, 6.377, 23.809], [10.357, 1.127, 23.82], [8.507, 2.484, 18.179], [1.608, 9.141, 22.052], [10.404, 5.185, 20.126], [1.456, 2.54, 17.924], [1.608, 7.668, 23.441], [3.284, 10.364, 20.16], [2.033, 4.34, 16.139], [8.61, 3.896, 22.055], [8.368, 9.955, 13.579], [3.552, 7.723, 19.724], [8.743, 5.297, 18.03], [7.917, 1.061, 16.562], [5.117, 1.17, 21.86], [8.609, 6.423, 21.854], [3.356, 8.817, 23.871], [8.645, 10.234, 18.195], [7.045, 7.613, 19.149], [2.335, 2.821, 14.952], [3.748, 3.989, 18.726], [1.609, 2.422, 23.445], [8.57, 6.391, 19.752], [5.108, 7.67, 23.444], [1.754, 5.049, 18.252], [3.935, 3.859, 16.752], [10.361, 5.007, 22.337], [3.36, 6.374, 23.813], [1.614, 6.418, 21.855], [10.357, 8.818, 23.868], [3.359, 10.255, 22.343], [10.319, 9.06, 18.133], [6.858, 6.377, 23.812], [6.86, 8.819, 23.869], [8.61, 1.175, 21.86], [1.566, 1.314, 19.659], [1.611, 3.888, 22.051], [9.605, 8.148, 16.465], [3.36, 3.568, 23.868], [3.36, 5.007, 22.338], [8.608, 7.673, 23.439], [5.111, 2.423, 23.442], [3.362, 1.126, 23.812], [8.708, 1.055, 19.738], [1.605, 1.168, 21.862], [9.742, 0.588, 15.932], [3.922, 0.564, 17.832], [6.859, 10.261, 22.344], [10.328, 3.827, 18.441], [10.368, 10.396, 20.177], [1.374, 10.42, 18.067], [8.61, 2.423, 23.446], [4.834, 8.848, 17.299], [6.839, 0.36, 20.272], [6.864, 1.128, 23.82], [10.36, 2.424, 19.932], [3.376, 5.3, 20.245], [1.663, 6.537, 19.642], [4.008, 8.567, 14.016], [10.334, 9.201, 14.385], [1.976, 6.054, 15.253], [1.633, 7.881, 18.079], [10.146, 7.674, 19.571], [6.828, 4.083, 17.561], [6.896, 2.677, 15.923], [6.198, 9.726, 13.532], [4.591, 9.811, 11.575], [1.254, 1.296, 16.004], [6.207, 0.763, 17.816], [3.355, 6.43, 13.673], [5.164, 5.561, 18.216], [5.556, 3.038, 19.033], [7.108, 8.026, 16.874], [4.793, 2.785, 14.706], [9.681, 5.959, 15.731], [6.951, 7.148, 12.933]]}, "structure_after_r2SCAN": {"cell_angstrom": [10.5, 10.5, 29.0], "elements": "O O O O O O Si Si O Si Si O Si Si O O O Si O O O O O Si O Si O O O O O O Si O O Si Si Si O Si O O O O Si O O O Si O O Si Si Si O Si O O O Si O Si O O O Si O O O Si O O O Hf O Hf O O Hf O O O O O Hf Hf O O O O O O Hf O Hf O O O O Hf O O O O O O Hf Hf Hf Hf O O Hf O O O Hf Hf O O O Hf O O O Hf Hf Hf O Hf O O O Hf Hf O O Hf O O O O O Hf O Y O O O Y O Ca O Y O Y O O Ca Ca Ca O", "tags": "010010110101110000001111100001100101110110010101000011100010001111111111211221122212122212112112111122211112121122222122212122222121121112112111111111111111111111", "positions_angstrom": [[6.141, 8.973, 7.425], [10.453, 3.581, 12.395], [9.391, 1.949, 9.184], [10.166, 5.298, 6.378], [0.908, 7.882, 10.079], [6.963, 2.756, 8.537], [8.353, 3.21, 9.32], [3.316, 9.816, 14.319], [1.742, 6.793, 5.606], [4.905, 8.705, 10.401], [8.683, 5.002, 6.985], [8.868, 0.405, 11.201], [8.826, 3.484, 12.388], [6.994, 5.715, 13.834], [5.403, 3.307, 6.579], [3.148, 7.397, 7.783], [1.824, 9.548, 8.108], [3.17, 6.574, 6.379], [3.683, 3.306, 8.557], [4.172, 9.455, 9.174], [6.515, 8.516, 10.668], [8.513, 2.088, 13.145], [8.877, 7.463, 10.845], [3.41, 3.269, 10.171], [4.403, 7.121, 10.463], [0.199, 6.823, 6.129], [8.494, 9.266, 6.701], [4.538, 7.1, 5.65], [6.724, 8.22, 5.129], [3.767, 1.833, 10.848], [2.154, 5.201, 12.52], [7.877, 6.436, 6.763], [0.592, 8.653, 8.695], [1.859, 3.584, 10.486], [10.077, 9.801, 9.178], [9.047, 0.417, 9.628], [-0.041, 7.174, 11.217], [5.303, 10.031, 16.642], [7.638, 0.006, 8.939], [7.355, 7.226, 11.225], [5.51, 5.105, 13.78], [3.407, 5.007, 6.63], [8.854, 4.558, 8.558], [0.137, 5.598, 10.899], [5.357, 8.448, 6.068], [8.201, 4.716, 13.27], [4.016, 9.436, 6.41], [6.75, 9.71, 15.661], [8.147, 7.855, 5.919], [7.968, 3.675, 6.299], [6.979, 1.038, 6.591], [7.304, 10.127, 7.412], [4.216, 0.818, 12.035], [5.177, 5.701, 10.046], [5.509, 1.273, 12.837], [4.506, 4.257, 7.546], [0.11, 7.644, 7.531], [5.345, 5.358, 8.459], [7.489, 6.132, 15.307], [3.329, 9.028, 7.858], [9.567, 7.525, 5.151], [6.842, 2.643, 6.927], [8.173, 3.497, 10.899], [0.198, 0.534, 13.21], [1.891, 9.722, 15.059], [9.156, 0.623, 12.771], [4.39, 4.475, 10.751], [4.458, 0.072, 15.269], [6.692, 5.892, 10.58], [1.083, 4.491, 11.608], [0.222, 7.639, 12.727], [3.045, 0.431, 13.124], [10.528, 2.944, 23.687], [3.319, 8.638, 18.241], [0.33, 3.562, 16.073], [10.526, 9.634, 22.162], [5.276, 8.516, 21.875], [7.087, 4.639, 20.046], [5.496, 6.087, 19.614], [5.276, 5.794, 21.676], [5.277, 3.264, 21.866], [7.024, 2.945, 23.685], [3.387, 1.81, 19.807], [8.776, 8.519, 21.869], [5.198, 0.607, 19.476], [7.026, 4.383, 22.156], [10.529, 5.75, 23.627], [10.524, 0.501, 23.639], [8.635, 1.973, 18.071], [1.775, 8.514, 21.87], [10.567, 4.561, 19.938], [1.609, 1.974, 17.732], [1.775, 7.042, 23.259], [3.494, 9.749, 20.005], [2.343, 4.16, 15.969], [8.777, 3.269, 21.873], [8.444, 9.878, 13.514], [3.743, 7.132, 19.526], [8.957, 4.755, 17.807], [8.018, 0.724, 16.41], [5.284, 0.543, 21.678], [8.776, 5.796, 21.673], [3.523, 8.19, 23.689], [8.819, 9.699, 17.949], [7.214, 7.014, 19.007], [2.621, 2.935, 14.478], [3.819, 3.349, 18.592], [1.776, 1.795, 23.264], [8.764, 5.791, 19.575], [5.276, 7.043, 23.262], [1.909, 4.514, 18.086], [4.06, 3.301, 16.619], [10.528, 4.381, 22.156], [3.527, 5.747, 23.631], [1.781, 5.791, 21.673], [10.524, 8.191, 23.686], [3.526, 9.628, 22.161], [10.54, 8.523, 18.053], [7.025, 5.751, 23.63], [7.026, 8.192, 23.688], [8.777, 0.549, 21.678], [1.725, 0.726, 19.436], [1.778, 3.262, 21.869], [9.836, 7.746, 16.274], [3.527, 2.942, 23.686], [3.527, 4.38, 22.156], [8.775, 7.046, 23.258], [5.278, 1.797, 23.26], [3.529, 0.5, 23.63], [8.852, 0.462, 19.547], [1.772, 0.542, 21.681], [9.828, 0.389, 15.747], [4.082, 0.056, 17.749], [7.026, 9.634, 22.163], [10.552, 3.217, 18.237], [10.487, 9.786, 19.986], [1.59, 9.781, 17.994], [8.777, 1.796, 23.264], [4.998, 8.416, 17.044], [7.008, -0.281, 20.092], [7.031, 0.502, 23.638], [10.52, 1.829, 19.737], [3.521, 4.699, 20.081], [1.837, 5.967, 19.49], [4.003, 8.446, 13.826], [10.351, 8.998, 14.403], [2.542, 5.922, 15.285], [1.799, 7.29, 17.939], [10.319, 7.078, 19.432], [6.959, 3.593, 17.651], [7.052, 2.382, 15.848], [6.253, 9.581, 13.424], [4.572, 9.777, 11.543], [1.094, 1.461, 15.027], [6.365, 0.316, 17.691], [3.604, 6.29, 13.542], [5.252, 4.976, 18.073], [5.64, 2.479, 18.975], [7.339, 7.839, 16.861], [5.028, 2.616, 14.618], [9.639, 5.499, 15.644], [7.058, 7.099, 12.851]]}, "run_times": ["melt and quench of 2 cells with the learned potential PET-MAD, 64 runs (162 atoms): 2,284 to 5,014 s each on 4 vCPUs (AMD EPYC, Intel Xeon).", "r²SCAN relaxation, 128 runs (162 atoms): 101 to 951 s each on 16 vCPUs (AMD EPYC, Intel Xeon).", "HSE06 single point, 4 runs (162 atoms): 421 to 576 s each on 16 vCPUs (AMD EPYC)."]}